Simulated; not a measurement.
{"formula": "Zr2Sb2S7", "space_group": "Imm2", "property": "electric field gradients and quadrupole couplings", "method": {"name": "r²SCAN+rVV10", "program": "dft", "known_error": "In our tests on 74 crystals, 83 quadrupole couplings of various elements lay typically 10% from the measured ones, and within 25% four times in five, though small ones can be far off."}, "notes": ["The gradients are for atoms at rest. Vzz is the tensor's principal value of largest size. A coupling is the size of eQVzz/h, for the isotope's tabulated quadrupole moment Q (Stone, IAEA, INDC(NDS)-0833, 2021). A site's number counts its element's sites in the structure's order.", "Spin–orbit coupling is left out, which can move the gradients at and beside Sb. In our tests it moved some heavy elements' by next to nothing, and Bi's in Bi₂Se₃ by over half.", "The remaining notes are on the crystal's structure and ground state.", "Without spin–orbit coupling, a narrow gap in r²SCAN+rVV10 of a compound of Sb, Te, Hg or Tl can be too wide as well as too narrow."], "caution": "The crystal's structure or ground state is in some doubt; see the notes after the results.", "values": {"sites": {"Zr1": {"Vzz_1e21_V_per_m2": -7.72, "asymmetry": 0.43, "isotope": "91Zr", "quadrupole_coupling_size_MHz": 32.9, "highest_NQR_line_MHz": 9.54}, "Zr2": {"Vzz_1e21_V_per_m2": 2.11, "asymmetry": 0.01, "isotope": "91Zr", "quadrupole_coupling_size_MHz": 8.98, "highest_NQR_line_MHz": 2.69}, "Sb": {"Vzz_1e21_V_per_m2": -21.7, "asymmetry": 0.48, "Vzz_axis": "at 50° to its shortest bond (to S)", "isotope": "121Sb", "quadrupole_coupling_size_MHz": 285, "highest_NQR_line_MHz": 82.2}, "S1": {"Vzz_1e21_V_per_m2": 1.75, "asymmetry": 0.62, "isotope": "33S", "quadrupole_coupling_size_MHz": 2.94, "highest_NQR_line_MHz": 1.56}, "S2": {"Vzz_1e21_V_per_m2": -4.39, "asymmetry": 0.6, "isotope": "33S", "quadrupole_coupling_size_MHz": 7.37, "highest_NQR_line_MHz": 3.9}, "S3": {"Vzz_1e21_V_per_m2": -14.7, "asymmetry": 0.2, "isotope": "33S", "quadrupole_coupling_size_MHz": 24.7, "highest_NQR_line_MHz": 12.4}, "S4": {"Vzz_1e21_V_per_m2": 9.52, "asymmetry": 0.13, "isotope": "33S", "quadrupole_coupling_size_MHz": 16.0, "highest_NQR_line_MHz": 8.01}}}, "structure": {"cell": {"a": 3.691, "b": 13.596, "c": 11.234}, "sites": [["Zr", "2a", 0, 0, 0], ["Zr", "2b", 0, 0.5, 0.2041], ["Sb", "4d", 0, 0.216, 0.4916], ["S", "2a", 0, 0, 0.5397], ["S", "4d", 0, 0.1119, 0.8238], ["S", "4d", 0, 0.3076, 0.1375], ["S", "4d", 0, 0.3884, 0.586]], "relaxed_in": "r²SCAN+rVV10", "starting_structure": "a calculated one from the Alexandria database"}, "ground_state": {"method": "r²SCAN+rVV10", "program": "dft", "energy_above_hull_meV_per_atom": 88, "magnetic_order": "none"}, "notes_on_the_results": {"notes": ["By Löwdin's projections, Sb's p orbital along the axis of Vzz holds 0.95 electrons, and the two across it 0.74 each on average. These counts move charge from anions to cations, so they compare only between sites with like neighbours, and to about 0.03 electron. In our tests such counts followed large changes of a gradient, but not always those of about 10%.", "The remaining notes are on the crystal's structure and ground state.", "The crystal's relaxation moved far from the starting structure."]}, "run_times": {"this_property": ["r²SCAN+rVV10 single point with electric field gradients (11 atoms, 160 k-points): 29 s on 4 vCPUs (AMD EPYC).", "r²SCAN+rVV10 single point (11 atoms, 160 k-points): 63 s on 4 vCPUs (AMD EPYC).", "Together these used 6.1 vCPU-minutes."]}}